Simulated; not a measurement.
{"series": "A radical breaks one of a surface atom's bonds (the etchant: F; the surface: Si(100)-(2×1), with one F on each dimer atom; the site: 1; the atom's end groups: F; the atom's bonds to the solid: 3; the atom that the radical attacks: the reacting one; the atom's replaced neighbours: 2 Ge; the kind of bond: one to the solid)", "what_changes": "the bond", "about": "These values are gathered from the members' own records, and the series may have further members that aren't given here. A pair of members is compared in the methods that have both. The methods disagree on it if two put it in opposite orders, each by more than any stated margin, and it's otherwise too close to tell if one is within that margin. Signs are counted likewise. A percentage is null where the mean size is within the margin. Agreement between methods doesn't show that they're right.", "quantities": [{"quantity": "the reaction energy, in eV", "methods_and_checks": [{"for": ["to *Ge (a back bond)"], "about": "Plane-wave PAW DFT on slabs in the DFT code, with no zero-point terms. A learned potential proposed the structures, r²SCAN+rVV10 converged them, and any other method is a single point on those. For five abstractions of H from silanes and germane by H or Br atoms in the gas, whose measured activation energies are 0.03 to 0.22 eV, r²SCAN+rVV10 and HSE06-D3(BJ) gave no barrier, and CCSD(T) on r²SCAN+rVV10's paths was 67% too low, so all missed our mark. The highest step of one atom's removal didn't predict the measured activation energies of eight whole etches of Si and SiO₂, and missed our mark. Three of those, all by halogens or their atoms, had a stage for which no path to a stable product was found, and the other five were off by 0.8 eV on average (about 80%). RPBE has no dispersion term, so can put a state that dispersion binds, as it does a large adsorbed molecule, far too high. The methods' agreement is therefore also counted without it. A value “on a cluster” is a hybrid's on the slab, corrected to the named method on a cluster that is cut from it, and so isn't independent of that hybrid's."}, {"for": ["to *SiF (a dimer bond)"], "about": "Plane-wave PAW DFT on slabs in the DFT code, with no zero-point terms. A learned potential proposed the structures, r²SCAN+rVV10 converged them, and any other method is a single point on those. For five abstractions of H from silanes and germane by H or Br atoms in the gas, whose measured activation energies are 0.03 to 0.22 eV, r²SCAN+rVV10 and HSE06-D3(BJ) gave no barrier, and CCSD(T) on r²SCAN+rVV10's paths was 67% too low, so all missed our mark. The highest step of one atom's removal didn't predict the measured activation energies of eight whole etches of Si and SiO₂, and missed our mark. Three of those, all by halogens or their atoms, had a stage for which no path to a stable product was found, and the other five were off by 0.8 eV on average (about 80%). RPBE has no dispersion term, so can put a state that dispersion binds, as it does a large adsorbed molecule, far too high. The methods' agreement is therefore also counted without it."}], "members": [{"member": "to *Ge (a back bond)", "note": "Its own record lists a doubt. A search for the etchant's first reaction there has a record of its own.", "r²SCAN+rVV10": -3.91, "CCSD(T) on a cluster": -3.67, "HSE06-D3(BJ)": -3.62, "rev-vdW-DF2": -4.07, "RPBE": -3.55, "ωB97M-V on a cluster": -3.79}, {"member": "to *SiF (a dimer bond)", "note": "Its own record lists a doubt. One of its states has partly filled levels, and so no true spin state. It's to the lowest product found. The first search's product gives -3.81 eV in r²SCAN+rVV10.", "r²SCAN+rVV10": -4.08, "HSE06-D3(BJ)": -3.84, "rev-vdW-DF2": -4.13, "RPBE": -3.57}], "agreement": {"margin": 0.03, "all methods but CCSD(T) on a cluster and RPBE and ωB97M-V on a cluster": {"on_each_member's_sign": {"agree": 2, "disagree": 0}, "on_each_pair's_order": {"agree": 1, "disagree": 0}}, "all methods": {"on_each_member's_sign": {"agree": 2, "disagree": 0}, "on_each_pair's_order": {"agree": 0, "disagree": 0, "too_close_to_tell": 1}}, "HSE06-D3(BJ) against r²SCAN+rVV10": {"on_each_member's_sign": {"agree": 2, "disagree": 0}, "on_each_pair's_order": {"agree": 1, "disagree": 0}, "mean_difference": 0.265, "mean_absolute_difference_as_percent_of_the_mean_size": 6.6, "mean_absolute_difference_in_changes_between_members_as_percent_of_their_mean_size": 29.4}, "rev-vdW-DF2 against r²SCAN+rVV10": {"on_each_member's_sign": {"agree": 2, "disagree": 0}, "on_each_pair's_order": {"agree": 1, "disagree": 0}, "mean_difference": -0.105, "mean_absolute_difference_as_percent_of_the_mean_size": 2.6, "mean_absolute_difference_in_changes_between_members_as_percent_of_their_mean_size": 64.7}, "RPBE against r²SCAN+rVV10": {"on_each_member's_sign": {"agree": 2, "disagree": 0}, "on_each_pair's_order": {"agree": 0, "disagree": 0, "too_close_to_tell": 1}, "mean_difference": 0.435, "mean_absolute_difference_as_percent_of_the_mean_size": 10.9, "mean_absolute_difference_in_changes_between_members_as_percent_of_their_mean_size": 88.2}}}]}